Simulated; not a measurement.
{"material": "amorphous Si₈₉Zr₁₁ oxynitride with 40% N", "nominal_atomic_percent": {"N": 25.0, "O": 37.5, "Si": 33.38, "Zr": 4.13}, "how_its_cells_were_made": "The learned potential PET-MAD-S 1.6 cooled 6 melts of about 97 atoms (starting temperature 3800 to 4300 K) at 84 to 94 K/ps, with its pressure corrected to DFT's, to 45% of their starting temperature, and then to 300 K in a few ps. VASP, in r²SCAN+rVV10 without spin, then relaxed each glass's atoms and volume at 0 K. Springs kept the hot anions from pairing. So fast a quench leaves more disorder than a real glass has, and the composition may really crystallise or unmix.", "cell": "Number 1 of 6. One cell's values scatter about the glass's.", "atoms_in_the_cell": {"N": 24, "O": 36, "Si": 32, "Zr": 4}, "structure": {"method": "A learned potential's quench, last relaxed in r²SCAN+rVV10 by our DFT code.", "cubic_cell_side_angstrom": 10.585, "positions_angstrom": {"N": [[4.69, 3.72, 0.09], [9.43, 6.83, 9.28], [6.09, 3.2, 4.55], [10.48, 9.32, 4.61], [6.59, 5.86, 9.26], [6.32, 9.23, 4.9], [5.23, 8.07, 2.72], [9.83, 4.54, 5.67], [4.81, 9.64, 6.79], [0.83, 6.93, 5.97], [2.48, 3.91, 1.96], [2.87, 7.12, 2.52], [1.62, 4.84, 4.23], [3.31, 3.0, 4.53], [5.04, 5.09, 2.58], [8.27, 8.31, 3.05], [6.54, 1.3, 6.64], [1.21, 6.7, 0.48], [10.4, 2.45, 9.87], [7.33, 2.0, 9.42], [2.35, 3.01, 8.95], [6.69, 10.57, 2.33], [8.45, 4.21, 0.03], [3.07, 10.05, 8.93]], "O": [[4.56, 5.3, 5.12], [7.44, 8.33, 8.35], [3.76, 1.24, 0.13], [3.91, 7.8, 5.06], [8.72, 2.18, 5.45], [0.44, 8.48, 2.14], [9.75, 8.8, 7.14], [0.24, 2.62, 7.18], [3.94, 5.28, 8.72], [8.93, 4.51, 8.26], [4.82, 2.28, 8.4], [1.58, 9.52, 6.51], [4.95, 8.11, 9.02], [2.86, 9.14, 0.85], [9.97, 6.25, 3.7], [10.14, 0.16, 2.68], [8.44, 6.58, 6.74], [0.81, 0.51, 8.34], [8.28, 5.81, 1.94], [5.75, 0.01, 9.06], [7.44, 3.25, 2.33], [1.26, 5.58, 8.69], [8.73, 1.66, 0.88], [7.26, 4.11, 6.52], [4.78, 2.37, 2.39], [5.75, 7.05, 6.8], [1.07, 8.33, 8.89], [4.82, 0.79, 4.62], [1.29, 0.4, 0.3], [0.67, 2.33, 4.68], [2.55, 4.54, 6.7], [4.58, 6.4, 0.4], [7.14, 5.91, 4.22], [10.16, 3.84, 2.07], [1.7, 1.64, 2.72], [2.79, 9.68, 3.62]], "Si": [[4.62, 9.6, 8.46], [4.2, 3.81, 1.74], [5.23, 8.26, 5.87], [8.86, 7.7, 7.89], [5.83, 4.89, 4.13], [5.73, 0.05, 5.76], [1.91, 3.09, 3.55], [8.32, 5.42, 9.48], [6.18, 7.3, 8.36], [0.59, 6.85, 9.47], [1.59, 9.71, 8.16], [2.5, 4.63, 8.3], [8.61, 4.97, 6.75], [6.64, 9.11, 3.17], [5.05, 5.27, 9.91], [2.77, 10.51, 10.55], [9.82, 9.16, 3.06], [0.34, 8.48, 6.01], [1.83, 8.0, 1.4], [10.16, 2.88, 5.76], [8.73, 2.61, 10.0], [8.37, 6.61, 3.33], [8.54, 4.21, 1.69], [3.66, 8.32, 3.55], [0.83, 2.12, 8.61], [4.77, 2.28, 4.06], [6.23, 1.42, 8.37], [3.85, 2.53, 9.66], [0.31, 5.72, 5.04], [7.17, 2.66, 5.77], [4.56, 6.66, 1.99], [3.11, 4.57, 5.21]], "Zr": [[1.25, 0.19, 4.22], [6.69, 1.57, 1.29], [0.13, 1.66, 1.25], [1.09, 5.35, 2.09]]}}, "density": {"method": "The volume that VASP's r²SCAN+rVV10 gave after the learned potential's quench.", "known_error": "It was 4% from the measured density (root mean square) in 45 oxide glasses and dense films.", "g_per_cm3": 3.05}, "thermal_conductivity": {"method": "Calculated by the harmonic theory of Allen and Feldman, in r²SCAN+rVV10 without spin, by our plane-wave PAW DFT code. That relaxed the cell's atoms again at its volume, to 0.003 eV/Å, and found its force constants by perturbation theory, at 500 eV and Γ. They were interpolated to 4×4×4 wavevectors, with the long-ranged forces of the Born charges. A mode's diffusivity sums its couplings to the others by the heat flux, and we gave that sum's delta function a Gaussian's standard deviation of 1.7 meV, which is four spacings of the lower half of the modes. The modes have Bose–Einstein statistics, and the structure is frozen at every temperature. Anharmonicity, the long free paths of sound waves, any electrons' heat and a film's interfaces are left out.", "known_error": "It usually reads low, and it failed its check on films. For about 55 bulk oxide glasses at room temperature, it gave a median 0.8 of the measured value, and 0.65 to 1.1 for eight in ten. About a quarter of those were measured as diffusivities, which we multiplied by our own heat capacities. For 19 oxide and nitride films the median was 0.8 too, but that range was 0.5 to 1.6, and it predicted the changes between one laboratory's films no better than assuming none. In–Zn and In–Ga–Zn oxides read 0.45 to 0.75, and no oxide of Hf or Zr could be checked. Other temperatures are nearly unchecked, and the cold values can be much lower still, as Si₃N₄'s was at 100 K.", "cautions": ["Some of these results are doubtful; see the notes after them."], "at_300_k_w_per_m_k": 0.997, "along_x_y_and_z_at_300_k_w_per_m_k": [0.987, 0.996, 1.01], "by_temperature_w_per_m_k": {"100 K": 0.419, "150 K": 0.631, "200 K": 0.788, "250 K": 0.907, "300 K": 0.997, "400 K": 1.12, "500 K": 1.2, "600 K": 1.25}, "notes_on_the_results": {"cautions": ["In this cell, halving or doubling the Gaussian changes the value at 100 K by 10%."]}}, "dielectric_response": {"method": "Perturbation theory in r²SCAN+rVV10 by our DFT code, on a shifted 2×2×2 mesh, with the ions' part from the harmonic modes at Γ. One soft mode can dominate that part in a cell.", "known_error": "These weren't themselves checked against measurements. In 356 oxide cells both constants were a median 2% above those of a method in VASP, whose static constant erred by about 25% against measured oxides. That one was 1.6 to 1.8 times too high for five of nine films with much La or Zr, and only 0.4 to 0.6 of the four highest measured constants, those of Nb₂O₅, SrTa₂O₆, LaLuO₃ and a bismuth borate.", "electronic_dielectric_constant": 3.26, "static_dielectric_constant": 7.16, "mean_born_charges_e": {"N": -2.28, "O": -1.93, "Si": 3.33, "Zr": 4.34}}, "run_times": ["r²SCAN+rVV10 relaxation, perturbation theory with a field and Allen–Feldman sums in our DFT code (96 atoms): 335 s on 16 vCPUs (AMD EPYC)."]}